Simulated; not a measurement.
{"formula": "C18H32CdN6O6S2", "space_group": "P-1", "property": "spin–orbit splittings at the band edges", "method": {"name": "r²SCAN with spin–orbit coupling", "program": "dft", "known_error": "In our tests on 11 semiconductors with no atom heavier than tellurium, r²SCAN's split-off energies were typically 5% under the measured ones (in Carrier and Wei, arXiv:cond-mat/0403409), while its gaps are usually too narrow, and its spin splittings have had only one test against measurement (Sakano et al., arXiv:1205.3005)."}, "notes": ["The bands, and so the gap, were made self-consistent with spin–orbit coupling, with no atom moved.", "The crystal has an inversion, which with time reversal keeps every level twofold, so no band's spins are split.", "Coordinates of k are in the reciprocal axes of the conventional cell.", "The remaining notes are on the crystal's structure and ground state.", "In a crystal of molecules, the gap in r²SCAN+rVV10 was typically 35 to 45% narrower than by G₀W₀ in our tests."], "values": {"r²SCAN_gap_without_the_coupling_eV": 2.84, "r²SCAN_gap_with_the_coupling_eV": 2.83, "valence_top_at": "zone-boundary point k = (0.5, −0.5, 0.5)", "conduction_bottom_at": "Γ", "valence_spin_splitting_meV": 0, "valence_spin_splitting_coefficient_α_eV_Å": 0, "conduction_spin_splitting_meV": 0, "conduction_spin_splitting_coefficient_α_eV_Å": 0}, "structure": {"cell": {"a": 7.975, "b": 8.375, "c": 10.065, "alpha": 111.55, "beta": 91.29, "gamma": 115.15}, "sites": [["N", "2i", 0.031, 0.7392, 0.0199], ["N", "2i", 0.1218, 0.1111, 0.2533], ["N", "2i", 0.276, 0.0813, 0.8965], ["H", "2i", -0.0097, 0.8163, 0.5548], ["H", "2i", 0.0262, 0.7301, 0.6835], ["H", "2i", 0.0863, 0.3495, 0.9555], ["H", "2i", 0.0513, 0.8806, 0.3154], ["H", "2i", 0.0531, 0.6544, 0.927], ["H", "2i", 0.2412, 0.2389, 0.2841], ["H", "2i", 0.2173, 0.1555, 0.7314], ["H", "2i", 0.2266, 0.7338, 0.1645], ["H", "2i", 0.233, 0.672, 0.3516], ["H", "2i", 0.2365, 0.6329, 0.5801], ["H", "2i", 0.2955, 0.0453, 0.3647], ["H", "2i", 0.3206, 0.9227, 0.1063], ["H", "2i", 0.3207, -0.0003, 0.6782], ["H", "2i", 0.3381, 0.0013, 0.9069], ["H", "2i", 0.3754, 0.2231, 0.9482], ["H", "2i", 0.4353, 0.5849, 0.1818], ["Cd", "1a", 0, 0, 0], ["C", "2i", 0.0242, 0.8545, 0.6723], ["C", "2i", 0.1677, 0.97, 0.2783], ["C", "2i", 0.1972, 0.8377, 0.1402], ["C", "2i", 0.2187, 0.0303, 0.7408], ["C", "2i", 0.3273, 0.5987, 0.509], ["C", "2i", 0.3264, 0.6212, 0.3808], ["C", "2i", 0.4413, 0.5246, 0.548], ["C", "2i", 0.4397, 0.5719, 0.285], ["C", "2i", 0.4457, 0.4978, 0.6797], ["O", "2i", 0.1158, 0.4669, 0.7342], ["O", "2i", 0.3494, 0.5237, 0.9286], ["O", "2i", 0.3971, 0.7818, 0.8515], ["S", "2i", 0.3155, 0.5729, 0.8089]], "relaxed_in": "r²SCAN+rVV10", "starting_structure": "a measured one from the Crystallography Open Database"}, "ground_state": {"method": "r²SCAN+rVV10", "program": "dft", "energy_above_hull_meV_per_atom": 156, "magnetic_order": "none"}, "notes_on_the_results": {"notes": ["Without the coupling, neither edge is a threefold level that lies clear of the other bands, so no split-off energy is given.", "The remaining notes are on the crystal's structure and ground state.", "Its volume ends 6% smaller than in the measured structure from which it began. The calculation leaves out thermal and zero-point expansion."]}, "run_times": {"this_property": ["r²SCAN single point, 2 runs (65 atoms): 12 s (3×3×3 k-mesh) and 25 s (80 k-points) on 16 vCPUs (Intel Xeon).", "r²SCAN single point with band energies, 2 runs (65 atoms, 3×3×3 k-mesh): 31 s (bands at 94 k-points) and 44 s (bands at 67 k-points) on 16 vCPUs (Intel Xeon).", "r²SCAN+SOC single point with band energies (65 atoms, 3×3×3 k-mesh, with a search for the band edges over many further k-points): 31 s on 16 vCPUs (Intel Xeon).", "Together these used 38 vCPU-minutes."]}}